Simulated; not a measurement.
{"formula": "Sc5Mg2Fe2", "space_group": "Cmce", "property": "orbital make-up of the electronic states", "method": {"name": "r²SCAN, with Löwdin's projections of the states", "program": "our DFT code", "known_error": "In our tests on 61 crystals, our DFT code and VASP agreed within 0.05 eV on a centre and 1 point on a share nine times in ten, but another choice of orbitals often changes a share by 10 to 60% of itself, and typically moves a centre by 0.1 eV, or by 0.3 for an early metal's d and 0.7 for a metal's p."}, "notes": ["Our DFT code projects the states on free atoms' orbitals, made orthogonal by Löwdin's method, and our own script averages over energy, so counts and shares are approximate.", "A shell's centre is the mean energy of the middle 80% of its filled states, over all its element's atoms, and its marks are the means around their 10% and 90% points. Its count includes its share of the bonds, so a formally empty shell has one too.", "Energies are from the Fermi level, and states are counted down to −12 eV, or −17 for Sc 3d. A shell may have gaps between its marks, so its centre is a mean and needn't be a level. Weight in a distant band can pull a mark far out, and the centre too.", "Densities of states are of both spins, and are converged to about 5%, except beside narrow peaks and in dips. Those at the Fermi level are averaged over about 0.1 eV, so beside a steep edge they take in its tail.", "The rest of the states lies in shells that aren't named, such as most elements' outer s, or in no orbital, as between the atoms. Most metals' empty p shells aren't projected on, so their neighbours' counts and shares take in part of that weight.", "The d shell of Sc is wide enough to take in part of the neighbours' states, so its weight in the filled states and at the Fermi level can be too high.", "The remaining notes are on the crystal's structure and ground state.", "r²SCAN puts the magnetic metals Cr, Fe and Co too low in energy beside many of their compounds, so one that has been made can seem unstable, most of all where that element is among its competing phases.", "r²SCAN can give a metal moments that are too large, or that the real one lacks, and can choose the wrong order."], "caution": "The crystal's structure or ground state is in some doubt; see the notes after the results.", "structure": {"cell": {"a": 17.073, "b": 6.779, "c": 6.755}, "sites": [["Sc", "4a", 0, 0, 0], ["Sc", "16g", 0.1132, 0.1916, 0.3113], ["Mg", "8d", 0.235, 0, 0], ["Fe", "8f", 0, 0.1116, 0.6102]], "relaxed_in": "r²SCAN", "starting_structure": "a calculated one from the Alexandria database"}, "values": {"filled_shells": {"Sc 3d": {"electrons_per_atom": 1.9, "centre_eV": -1.31, "lower_mark_eV": -2.9, "upper_mark_eV": -0.2}, "Fe 3d": {"electrons_per_atom": 6.9, "centre_eV": -2.28, "lower_mark_eV": -3.6, "upper_mark_eV": -0.9}}, "states_at_the_fermi_level_per_eV_per_atom": 0.7, "mean_states_per_eV_per_atom_in_ranges_from_the_fermi_level": {"−1.5 to 0 eV": 0.9, "−0.3 to 0 eV": 0.8, "0 to 0.3 eV": 0.7, "0 to 1.5 eV": 1.21}, "shares_at_the_fermi_level_percent": {"Sc 3d": 62, "Fe 3d": 13, "the rest": 25}, "states_at_the_fermi_level_per_eV_per_atom_of_its_element": {"Sc 3d": 0.78, "Fe 3d": 0.4}}, "ground_state": {"method": "r²SCAN", "program": "our DFT code", "energy_above_hull_meV_per_atom": 107, "magnetic_order": "ferromagnetic", "kind_of_order_is_decided_in_this_method": false}, "notes_on_the_results": {"notes": ["Within 1.5 eV of the Fermi level the density of states, per eV and atom and averaged over about 0.1 eV, is highest (1.74) at +1.15 eV. Within 1.5 eV of the Fermi level it is lowest (0.69) at +0.20 eV.", "The remaining notes are on the crystal's structure and ground state.", "The magnetic order is undecided, since the lowest states are too close to rank with confidence."]}, "run_times": {"this_property": ["Our DFT code, r²SCAN single point with density of states (18 atoms, 6×6×6 k-mesh, 1,210-point k-mesh for the density of states, spin-polarised): 3.8 min on 16 vCPUs (Intel Xeon)."]}}